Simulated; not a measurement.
{"material": "perovskite LaLuO₃, as a (111) film at −2% biaxial strain", "wanted": "its permittivity, soft modes and gap, as a capacitor's dielectric", "series": ["perovskite LaMO₃, as a (111) film at −2% biaxial strain: M changes", "perovskite LaLuO₃, as a (hkl) film at −2% biaxial strain: the film's plane changes", "perovskite LaLuO₃, as a (111) film under biaxial strain: the strain changes"], "method": "Plane-wave PAW DFT in VASP 6.6.1 (a patched build, r10), at 0 K and without spin, in a neutral periodic cell, La₄Lu₄O₁₂. It has a cutoff of 600 eV, mostly the GW potentials, a correction for Pulay stress, and 16 k-points, moved a quarter of a step off Γ. The 4f shell of Lu is held in the core. The learned potential PET-MAD searched for distortions from 33 shaken starts, and PBEsol relaxed its lowest minimum. Each functional relaxed the atoms and the lattice itself, and went on downhill wherever a vibration at Γ was unstable, alone or with a strain, whose stiffness was taken from the learned potential. So only distortions with this cell's period were tried. The film is a bulk cell with no surfaces, which can stretch and shear out of its plane. Its strain is counted from the stress-free cell's lattice in the same functional, made cubic at its own volume, and is positive in tension. Force constants are by central differences: along all 57 directions in PBEsol, and along the soft and polar ones (10 in r²SCAN+rVV10 and 10 in the LDA) in the others, with PBEsol's between the rest. Optical permittivities and Born charges are by perturbation theory, which VASP doesn't have for meta-GGAs. So each permittivity that is labelled r²SCAN+rVV10 has that functional's structure and forces, but PBEsol's optical part and Born charges on that structure. For fields of 1 MV/cm, the atoms are relaxed at fixed strain under the field's forces on their zero-field Born charges, with the symmetry that the field leaves. Gaps are on a finer mesh through Γ. A hybrid's is for the r²SCAN+rVV10 structure, as PBEsol's gap there plus the hybrid's change from it on a coarse mesh. The dielectric-dependent hybrid is PBE0 with its share of exact exchange set to 1 over PBEsol's mean optical permittivity there.", "definitions": "Permittivities are relative and at fixed strain, for one domain with classical ions at 0 K, and have no part from moving walls, hopping defects or carriers. a, b and c are the conventional axes of the ideal perovskite structure, as this cell deforms them. Where it shears them, values along a, b and c are along the three perpendicular directions that lie nearest to them. A mean is a third of the trace. A numerical range is for every force constant being 0.1 eV/Å² stiffer or softer, and a permittivity is given as over a value where a direction that carries a dipole is too flat to resolve. The permittivity between two fields is the change in electric displacement over the change in field, each applied to the relaxed cell. An axis's soft mode is the lowest transverse vibration that gives at least a tenth of the ions' permittivity along it, or else the one that gives most. Where several give about a tenth, a slight change in the forces can change which that is. Even with no strain, a film's plane can split equal vibrations, and so their share. A negative frequency is an imaginary one. A polar distortion is one that allows a polarisation which the ions on their ideal sites wouldn't, and may be only a dopant's off-centring. Shifts are from the nearest ideal sites, less the anions' mean shift. Their polarisation has no part from the electrons, and includes that of the atoms that move around a dopant or vacancy, which isn't ferroelectricity. Space groups hold within 0.012 Å, and coordinations are Hoppe's effective ones. A cell's framework is the bonds of the cations on Lu's sites, up to 1.3 times each one's mean length. The cell counts as its phase while it keeps most of the ideal framework's bonds, gains few others, and keeps roughly its shape, so it may be tilted, distorted, or rebuilt around a dopant.", "known_errors": ["Against measurements, where the first method is judged by marks that were set beforehand. In these checks alone, a cell with any polar distortion counts as having a 1/ε of 0, since none of the measured crystals is ferroelectric.", "1/ε of zirconates, hafnates, scandates and like perovskites at room temperature, in r²SCAN+rVV10, PBEsol and the LDA: 22 values are off by a mean 10%, 13% and 11%, or with signs −2.5%, −8% and −2.3% (mark 20%). That passes.", "1/ε between undoped oxides or their axes, in r²SCAN+rVV10, PBEsol and the LDA: 20 changes are off by 23%, 24% and 26% of their mean size (mark 50%); the sign is right in 20, 20 and 20 of 20 (mark 80%). That passes. Scored again afterwards, with each polar cell's own permittivity: 20 changes are off by 24%, 26% and 26% of their mean size; the sign is right in 20, 19 and 20 of 20.", "Anatase's soft mode under strain, with no measurement on strained rutile, in r²SCAN+rVV10, PBEsol and the LDA: 3 changes are off by 113%, 121% and 62% of their mean size (mark 50%); the sign is right in 3, 3 and 3 of 3 (mark 100%). That misses.", "The permittivity in a field has no check against measurements for such oxides.", "Undoped oxides' soft modes at room temperature, in r²SCAN+rVV10, PBEsol and the LDA: 11 values are off by a mean 17%, 27% and 15%, or with signs −14%, −27% and −9% (mark 15%). That misses.", "Lattice constants from rutile to RuO₂, IrO₂ and SnO₂, in r²SCAN+rVV10, PBEsol and the LDA: 6 changes are off by 10%, 17% and 16% of their mean size (mark 20%); the sign is right in 6, 6 and 6 of 6 (mark 100%). That passes.", "Undoped oxides' lattice constants at room temperature, in r²SCAN+rVV10, PBEsol and the LDA: 12 values are off by a mean 0.2%, 0.3% and 1.2%, or with signs −0.2%, −0.3% and −1.2% (mark 0.5%). That passes.", "Undoped oxides' optical permittivity, which for the first method is PBEsol's on its structure, in r²SCAN+rVV10, PBEsol and the LDA: 7 values are off by a mean 15%, 16% and 15%, or with signs 15%, 16% and 15% (mark 10%). That misses.", "Undoped oxides' gaps, mostly optical ones, in HSE06, the dielectric-dependent hybrid, r²SCAN+rVV10, PBEsol and the LDA: 18 values are off by a mean 8%, 6%, 29%, 42% and 40%, or with signs −2.6%, 3.0%, −29%, −42% and −40% (mark 10%); 11 changes are off by 38%, 20%, 38%, 48% and 43% of their mean size (mark 50%); the sign is right in 10, 11, 10, 9 and 10 of 11 (mark 80%). That passes.", "A ferroelectric cell's permittivity is that of one frozen domain. So a dopant or strain that makes it more polar can lower it here, and yet raise it at room temperature, by bringing the Curie point nearer. No such permittivity has a check against measurements.", "A finer k-mesh moved a soft mode's force constant by up to 0.1 eV/Å² in rutile, anatase and SrTiO₃, which is about 3% of a permittivity of 100, and 30% of one of 1,000. Equivalent axes can differ by as much. Four cases were repeated whole on finer meshes, which moved their gaps by under 1%.", "In the first 63 repeats in Quantum ESPRESSO, with other potentials, PBEsol's 1/ε differed by a median 3%. Soft crystals differed more: KTaO₃'s permittivity was about 330 here and 2,500 there, and BaO's 109 and 75.", "The learned potential slightly favours polar forms. Of the first 135 cells that were searched again from another seed, two ended lower, by 1 and 4 meV per formula unit. "], "static_permittivity_normal_to_the_film": {"r²SCAN+rVV10": 28.2, "PBEsol": 30.4, "LDA": 28.1}, "static_permittivity_along_a_b_c": {"r²SCAN+rVV10": [26.1, 26.1, 29.3], "PBEsol": [27.1, 27.1, 33.2], "LDA": [25.6, 25.6, 30.8]}, "mean_static_permittivity": {"r²SCAN+rVV10": 27.1, "PBEsol": 29.1, "LDA": 27.3}, "principal_static_permittivities": {"r²SCAN+rVV10": [24.3, 27.2, 29.9], "PBEsol": [25.3, 28.3, 33.7], "LDA": [24.0, 26.8, 31.2]}, "optical_permittivity_along_a_b_c": {"PBEsol on the r²SCAN+rVV10 structure": [4.74, 4.74, 4.53], "PBEsol": [4.74, 4.74, 4.51], "LDA": [4.77, 4.77, 4.53]}, "normal to the film": {"static_permittivity's_numerical_range": {"r²SCAN+rVV10": [27.3, 29.2], "PBEsol": [29.2, 31.8], "LDA": [27.2, 29.2]}, "permittivity_between_fields_of_±1_MV_per_cm": {"r²SCAN+rVV10": 28.2, "PBEsol": 30.6, "LDA": 28.4}, "polarisation_gained_in_each_field_uC_per_cm2": {"r²SCAN+rVV10": [2.41, 2.41], "PBEsol": [2.62, 2.62], "LDA": [2.43, 2.43]}, "energy_stored_in_each_field_J_per_cm3": {"r²SCAN+rVV10": [1.2, 1.2], "PBEsol": [1.32, 1.32], "LDA": [1.23, 1.23]}}, "soft_mode_along_a_b_c_per_cm": {"r²SCAN+rVV10": [137, 137, 94], "PBEsol": [133, 133, 88], "LDA": [139, 139, 93]}, "its_share_of_the_ions'_permittivity": {"r²SCAN+rVV10": [0.17, 0.17, 0.25], "PBEsol": [0.18, 0.18, 0.34], "LDA": [0.18, 0.18, 0.29]}, "the_cell's_lowest_and_highest_optical_vibration_per_cm": {"PBEsol": [77, 653]}, "gap_eV": {"r²SCAN+rVV10": 5.11, "PBEsol": 4.49, "LDA": 4.43, "HSE06": 6.52, "dielectric-dependent hybrid": 6.9}, "dielectric-dependent_hybrid's_share_of_exact_exchange": 0.214, "space_group": {"r²SCAN+rVV10": "P2_1/c", "PBEsol": "P2_1/c", "LDA": "P2_1/c"}, "a_b_c_A": {"r²SCAN+rVV10": [4.142, 4.142, 4.093], "PBEsol": [4.13, 4.13, 4.082], "LDA": [4.099, 4.099, 4.046]}, "angles_deg": {"r²SCAN+rVV10": [88.6, 88.6, 87.9], "PBEsol": [88.6, 88.6, 87.9], "LDA": [88.6, 88.6, 87.9]}, "volume_per_formula_unit_A3": {"r²SCAN+rVV10": 70.13, "PBEsol": 69.53, "LDA": 67.89}, "mean_polar_shift_of_Lu_along_a_b_c_A": {"r²SCAN+rVV10": [0.0, 0.0, 0.0], "PBEsol": [0.0, 0.0, 0.0], "LDA": [0.0, 0.0, 0.0]}, "mean_angle_at_the_anions_that_join_octahedra_deg": {"r²SCAN+rVV10": 143.1, "PBEsol": 142.4, "LDA": 142.6}, "as_a_film": {"normal_along_a_b_c": [0.57, 0.57, 0.58], "mean_stress_in_the_plane_GPa": {"r²SCAN+rVV10": -4.8, "PBEsol": -4.5, "LDA": -4.8}, "energy_over_the_stress-free_cell_meV_per_formula_unit": {"r²SCAN+rVV10": 39.6, "PBEsol": 37.0, "LDA": 37.1}}, "what_explains_them_in_r²SCAN+rVV10": {"by_element": {"La": {"mean_bond_A": 2.477, "shortest_bond_A": 2.349, "coordination": 5.9, "largest_shift_A": 0.31, "mean_PBEsol_born_charge_along_a_b_c_e": [4.31, 4.31, 3.82]}, "Lu": {"mean_bond_A": 2.175, "shortest_bond_A": 2.167, "coordination": 6.0, "largest_shift_A": 0.0, "mean_PBEsol_born_charge_along_a_b_c_e": [3.86, 3.86, 3.8]}, "O": {"largest_shift_A": 0.73, "mean_PBEsol_born_charge_along_a_b_c_e": [-2.72, -2.72, -2.54]}}, "framework's_bonds": {"ideal": 24, "lost": 0, "new": 0}, "valence_edge": {"over_the_mean_potential_at_the_oxygen_cores_eV": 121.41, "elements'_shares": {"O": 0.9, "Lu": 0.07}}, "conduction_edge": {"over_the_mean_potential_at_the_oxygen_cores_eV": 126.52, "elements'_shares": {"La": 0.67, "Lu": 0.3}}}, "changes": {"from": "perovskite LaLuO₃, as a (111) film at 0% biaxial strain", "1000 over the static permittivity normal to the film": {"r²SCAN+rVV10": 2.7, "PBEsol": 1.9, "LDA": 3.0, "methods_agree_on_the_sign": "yes"}, "1000 over the mean static permittivity": {"r²SCAN+rVV10": 3.1, "PBEsol": 2.4, "LDA": 2.9, "methods_agree_on_the_sign": "yes"}, "the permittivity between fields of ±1 MV/cm normal to the film": {"r²SCAN+rVV10": -2.5, "PBEsol": -1.6, "LDA": -2.3, "methods_agree_on_the_sign": "yes"}, "the gap, in eV": {"r²SCAN+rVV10": -0.03, "PBEsol": -0.04, "LDA": -0.04, "HSE06": -0.07, "dielectric-dependent hybrid": -0.08, "methods_agree_on_the_sign": "yes"}}, "r²SCAN+rVV10_structure": {"cell_A": [[4.215, 4.215, 0.049], [4.067, -4.067, 0.0], [-0.148, -0.148, -8.183]], "fractional_positions": {"La": "0.0497 0.0131 0.5011; 0.9503 0.9869 0.9989; 0.5497 0.4869 0.5011; 0.4503 0.5131 0.9989", "Lu": "0.0000 0.5000 0.7500; 0.0000 0.5000 0.2500; 0.5000 0.0000 0.7500; 0.5000 0.0000 0.2500", "O": "0.9527 0.6172 0.4996; 0.0473 0.3828 0.0004; 0.3029 0.3069 0.6898; 0.4527 0.8828 0.4996; 0.3030 0.3028 0.3113; 0.5473 0.1172 0.0004; 0.1971 0.8069 0.8102; 0.1970 0.8028 0.1887; 0.8029 0.1931 0.6898; 0.6971 0.6931 0.8102; 0.8030 0.1972 0.3113; 0.6970 0.6972 0.1887"}}, "run_times": ["a search with the learned potential PET-MAD, 2 runs (20 atoms): 71 to 116 s each on 16 vCPUs (AMD EPYC, Intel Xeon).", "PBEsol relaxation in VASP, 4 runs (20 atoms): 158 to 284 s each on 16 vCPUs (AMD EPYC, Intel Xeon).", "PBEsol forces on displaced atoms in VASP, 5 runs (20 atoms): 974 to 1,103 s each on 16 vCPUs (AMD EPYC, Intel Xeon).", "r²SCAN+rVV10 relaxation in VASP, 2 runs (20 atoms): 884 to 1,064 s each on 16 vCPUs (AMD EPYC, Intel Xeon).", "PBEsol permittivity and Born charges by perturbation theory in VASP, 3 runs (20 atoms): 657 to 1,335 s each on 16 vCPUs (AMD EPYC, Intel Xeon).", "r²SCAN+rVV10 forces on displaced atoms in VASP, 5 runs (20 atoms): 578 to 1,142 s each on 16 vCPUs (AMD EPYC, Intel Xeon).", "r²SCAN+rVV10 relaxation under constant forces in VASP (20 atoms): 875 s on 16 vCPUs (Intel Xeon).", "r²SCAN+rVV10 levels on a fine mesh in VASP (20 atoms): 490 s on 16 vCPUs (AMD EPYC).", "PBEsol relaxation under constant forces in VASP (20 atoms): 292 s on 16 vCPUs (Intel Xeon).", "PBEsol levels on a fine mesh in VASP, 3 runs (20 atoms): 193 to 262 s each on 16 vCPUs (AMD EPYC).", "LDA relaxation in VASP, 2 runs (20 atoms): 355 to 1,014 s each on 16 vCPUs (AMD EPYC).", "LDA forces on displaced atoms in VASP, 2 runs (20 atoms): 530 to 895 s each on 16 vCPUs (AMD EPYC, Intel Xeon).", "LDA permittivity and Born charges by perturbation theory in VASP (20 atoms): 1,755 s on 16 vCPUs (AMD EPYC).", "LDA relaxation under constant forces in VASP (20 atoms): 191 s on 16 vCPUs (Intel Xeon).", "LDA levels on a fine mesh in VASP (20 atoms): 281 s on 16 vCPUs (AMD EPYC).", "HSE06 single point in VASP, 2 runs (20 atoms): 471 to 566 s each on 32 vCPUs (AMD EPYC).", "dielectric-dependent hybrid single point in VASP (20 atoms): 429 s on 32 vCPUs (AMD EPYC)."]}